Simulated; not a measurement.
{"fragment": "Ni(tmeda)Cl2", "formula": "NiC6H16N2Cl2", "abbreviations": {"tmeda": "tetramethylethylenediamine, C6H16N2"}, "face": "NiAl(110)", "about": "Part of a network of reactions for the thermal atomic layer deposition of NiAl on itself. The slab was cut from the crystal at rev-vdW-DF2's lattice (a = 2.881 Å), and is 6.2 Å thick, with its lowest 50% of atoms held and Al and Ni outermost. In rev-vdW-DF2 it had the lowest surface energy of 8 endings of 5 low-index faces that aren't polar, each in its smallest cell, at chemical potentials midway between those of the film's equilibria with its two neighbouring solids. In rev-vdW-DF2's tests of this slab with Cl, CO and an adatom, a finer k-mesh than the energies' moved an energy of adsorption by up to 0.02 eV (1.2%), a wider cell (where the site was the same) by 0.01 eV (1.1%), and more held layers by 0.04 eV (2.9%), where the percentages are of those energies' mean size.", "method": "Plane-wave PAW DFT. rev-vdW-DF2 made the structures and vibrations, from starts that learned potentials proposed, and r²SCAN+rVV10, optB88-vdW and RPBE are single points on those structures. optB88-vdW is close kin to rev-vdW-DF2, so their agreement shows little, and RPBE has no dispersion, so it binds large fragments too weakly. A star marks what is adsorbed. Each fragment is alone in its cell on a clean face, where a film that grows is crowded and rough. Energies are electronic, with no zero-point energy unless they say so. The slab is Al56Ni56, with its lowest 56 atoms held, in a cell of 1.64 nm² by 25 Å, with a dipole correction. Its k-mesh is 2×2 shifted for structures and 3×3 for energies, which are extrapolated from a Gaussian smearing of 0.2 eV. Each energy had a search for lower electronic states. rev-vdW-DF2's also tested for a magnet, and the other methods have spin only where it found one. Free molecules and solids were relaxed in rev-vdW-DF2 too, in cells and meshes of their own, and each method has one cutoff for them and the slab. Atoms count as bonded within 1.22 times the sum of their covalent radii plus 0.1 Å, and hollows of different stacking aren't told apart. Wavenumbers are with the slab held still, so by the reduced mass the stretch of a bond to one of its atoms is too low, by up to about half where that atom is much the lighter.", "search": "The learned potential PET-MAD relaxed 64 starts, which were made by bringing the free molecule down onto the face, so a form that lies behind a barrier isn't among them. It then tried 32 changes to the lowest. Another learned potential relaxed 96 more starts. DFT relaxed 4 of the proposed structures. Its metal stayed off the slab. ", "known_errors": ["Against 9 binding energies of H, O and small molecules on Ru, Rh and Ir, derived from measurements, the mean absolute error was 0.33 eV (29% of the mean size) in rev-vdW-DF2, 0.49 (43%) in r²SCAN+rVV10, 0.33 (29%) in optB88-vdW and 0.29 (25%) in RPBE. In rev-vdW-DF2, all of them were too strong. RPBE's error is mostly that of NH₃ and two alkanes, which it binds too weakly or not at all. In rev-vdW-DF2, 7 differences between them of over 0.2 eV (0.61 on average) were 25% off, and 100% had the right sign. So rev-vdW-DF2 missed our pass mark (0.2 eV and 25%, with differences under 50% off and 85% right in sign). Trends between faces are barely tested. No measured case had a halogen, a precursor or a large ligand, or was on Mo or a compound.", "In all 26 whole reactions that were checked against tabulated enthalpies (of metal halides, carbonyls and RuO₄), all four methods put the way from the gaseous precursor to the film too far uphill, by a mean 1.6 to 1.9 eV a molecule (47% to 57% of the mean size). Their spread doesn't show this error, and how it's shared among the steps is unknown.", "A random 75 early fragments were searched again, about three times as hard and from another seed. In rev-vdW-DF2 that found a state over 0.1 eV lower (3% of a mean formation energy) in 6 of them, by at most 0.8 eV. The larger ones among them had had about 50 to 65 starts on PET-MAD, where later ones have 112."], "adsorption_energy_eV": {"reaction": "Ni(tmeda)Cl2(g) → Ni(tmeda)Cl2*", "rev-vdW-DF2": -1.61, "r²SCAN+rVV10": -1.44, "optB88-vdW": -1.77, "RPBE": -0.08, "range": "1.69 eV, 138% of their mean size (0.33 eV without RPBE)", "signs": "agree"}, "formation_energy_eV": {"reaction": "Ni(solid) + 6 CH4(g) + 2 NH3(g) + 2 HCl(g) → Ni(tmeda)Cl2* + 8 H2(g)", "rev-vdW-DF2": 3.49, "r²SCAN+rVV10": 3.63, "optB88-vdW": 3.11, "RPBE": 6.76, "range": "3.65 eV, 86% of their mean size (0.52 eV without RPBE)", "signs": "agree"}, "desorption": {"about": "Whole, by detailed balance with an ideal gas, assuming that every collision sticks with no barrier, on 15 sites a nm². It may react sooner. The adsorbate's atoms vibrate harmonically on a rigid slab, with imaginary modes and those under 50 cm⁻¹ raised to that, which understates the entropy of what is loosely bound.", "°C": [200, 300, 400], "rev-vdW-DF2_zero_point_change_on_adsorbing_eV": -0.03, "free_energy_of_adsorption_at_10_Pa_eV": {"rev-vdW-DF2": [-0.34, -0.08, 0.17], "r²SCAN+rVV10": [-0.17, 0.09, 0.34], "optB88-vdW": [-0.49, -0.24, 0.02]}, "log10_rate_constant_per_s": {"rev-vdW-DF2": [0.1, 2.9, 4.9], "r²SCAN+rVV10": [1.9, 4.4, 6.2], "optB88-vdW": [-1.5, 1.6, 3.8], "range": [3.4, 2.8, 2.4]}, "unbound_at_this_structure_or_too_weakly_bound_for_a_rate_in": ["RPBE"]}, "in_rev-vdW-DF2": {"bonded": "Cl to 1 Al and 1 Ni; Cl to 1 Al", "bonds_to_the_slab_Å": {"Cl26–Al(s)": [2.42], "Cl26–Ni(s)": [2.52], "Cl27–Al(s)": [2.34]}, "own_bonds_Å": {"Ni1–N6": 2.15, "C2–N6": 1.48, "N6–C7": 1.48, "N6–C11": 1.48, "C11–C14": 1.51, "Ni1–N17": 2.09, "C14–N17": 1.48, "N17–C18": 1.48, "N17–C22": 1.48, "Ni1–Cl26": 2.3, "Ni1–Cl27": 2.32}, "bader_charge_e": -0.66, "bader_charges_e": {"Ni1": 0.62, "C2": 0.28, "N6": -0.94, "C7": 0.3, "C11": 0.31, "C14": 0.31, "N17": -0.94, "C18": 0.3, "C22": 0.28, "Cl26": -0.7, "Cl27": -0.74}, "work_function_eV": {"clean": 4.87, "with_it": 3.39}, "d_band_centre_of_the_bonded_atoms_when_clean_eV": -1.54, "moment_of_the_cell_μB": 1.05, "largest_move_of_a_slab_atom_Å": 0.11, "wavenumbers_cm-1": "34 39 50 55 61 77 92 114 135 146 153 170 198 203 211 220 227 244 250 288 289 298 303 374 391 433 444 458 474 583 761 789 926 935 987 991 1004 1031 1047 1077 1079 1108 1142 1166 1195 1222 1228 1266 1269 1334 1367 1385 1386 1410 1417 1422 1424 1427 1438 1444 1446 1447 1449 1453 1465 2880 2883 2889 2893 2896 2910 2974 2976 2983 2996 3002 3015 3025 3025 3053 3055", "poses_and_their_eV_above_it_on_the_structures_mesh": [["Cl to 1 Al and 1 Ni; Cl to 1 Al", 0.0], ["Cl to 1 Al (×2)", 0.01], ["Ni to 1 Al; Cl to 1 Al and 1 Ni; Cl to 1 Al", 0.04], ["Ni to 1 Al; Cl to 1 Al and 1 Ni (×2)", 0.09]], "structure_Å": "Ni1 0.00 0.00 3.00; C2 -0.90 2.88 3.34; H3 0.05 3.16 2.88; H4 -1.26 3.72 3.97; H5 -1.63 2.70 2.54; N6 -0.74 1.66 4.16; C7 -2.03 1.35 4.81; H8 -2.81 1.26 4.04; H9 -1.96 0.41 5.36; H10 -2.31 2.17 5.51; C11 0.29 1.89 5.20; H12 0.21 2.92 5.60; H13 0.09 1.20 6.04; C14 1.67 1.64 4.63; H15 2.44 1.80 5.41; H16 1.88 2.33 3.80; N17 1.76 0.26 4.09; C18 1.77 -0.74 5.18; H19 1.92 -1.73 4.75; H20 2.60 -0.53 5.89; H21 0.82 -0.74 5.73; C22 3.02 0.13 3.33; H23 3.08 -0.88 2.90; H24 3.89 0.30 3.99; H25 3.03 0.87 2.52; Cl26 -2.04 -0.29 2.00; Cl27 0.55 -2.18 2.43; Al(s) -2.00 1.02 -0.03; Ni(s) -2.04 -1.57 -0.17; Al(s) 0.39 -2.40 0.10"}, "doubts": ["Some of these results are doubtful; see the notes after them."], "notes_on_the_results": {"doubts": ["Each method takes the free molecule at its own lowest spin, with 0 unpaired electrons in rev-vdW-DF2, but 2 in r²SCAN+rVV10 and 2 in RPBE. On the surface they all began from rev-vdW-DF2's spin, so one that favours another may bind it too weakly, by up to several tenths of an eV."]}, "run_times": ["a search for a fragment's poses with the learned potential PET-MAD (139 atoms): 612 s on 16 vCPUs (AMD EPYC).", "relaxations with a learned potential, and not DFT (139 atoms): 26 s on one shared H100.", "rev-vdW-DF2 relaxation of a slab, 5 runs (112 to 139 atoms): 39 to 1,948 s each on 16 vCPUs (AMD EPYC, Intel Xeon).", "rev-vdW-DF2 single point on a slab, with a search for lower electronic states, 2 runs (112 atoms): 30 to 340 s each on 16 vCPUs (AMD EPYC).", "r²SCAN+rVV10 single point on a slab, with a search for lower electronic states (112 atoms): 181 s on 16 vCPUs (AMD EPYC).", "optB88-vdW single point on a slab, with a search for lower electronic states (112 atoms): 49 s on 16 vCPUs (AMD EPYC).", "RPBE single point on a slab, with a search for lower electronic states (112 atoms): 39 s on 16 vCPUs (AMD EPYC).", "rev-vdW-DF2 single point on a slab, with a search for lower electronic states, 2 runs (139 atoms): 203 to 640 s each on 32 vCPUs (AMD EPYC, Intel Xeon).", "rev-vdW-DF2 force constants of an adsorbate by finite differences in the DFT code, 5 runs (139 atoms): 1,995 to 5,068 s each on 16 vCPUs (Intel Xeon).", "r²SCAN+rVV10 single point on a slab, with a search for lower electronic states (139 atoms): 507 s on 32 vCPUs (Intel Xeon).", "optB88-vdW single point on a slab, with a search for lower electronic states (139 atoms): 894 s on 32 vCPUs (Intel Xeon).", "RPBE single point on a slab, with a search for lower electronic states (139 atoms): 506 s on 32 vCPUs (Intel Xeon)."]}